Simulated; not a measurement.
{"formula": "PdF5", "space_group": "C2/c", "property": "band gap and magnetic moments under pressure", "method": {"name": "r²SCAN+rVV10, from cells of slightly less and more volume with the shape and atoms relaxed, at 0 K", "program": "dft", "known_error": "In our tests of r²SCAN on nine mostly stiff crystals without moments, the gap's dE/d ln V was on average 1.0 eV from the measured one and its dE/dP 7 meV per GPa, though a soft crystal's error per GPa can be many times that, and those tests say nothing of a magnet's slopes."}, "notes": ["Its molecules, chains or layers are only weakly bound to one another, so the modulus, and any slope per GPa, is rough.", "The remaining notes are on the crystal's structure and ground state.", "Without a U, the gap in r²SCAN+rVV10 of a compound with moments on an open d shell can be several times too narrow.", "r²SCAN+rVV10 can choose the wrong magnetic order, or give one to a crystal that really has none."], "caution": "Some of these results are doubtful; see the notes after them.", "values": {"gap_slope_with_pressure_meV_per_GPa": -35.7, "gap_slope_with_log_volume_eV": 0.87, "least_direct_gap_slope_with_log_volume_eV": 0.78, "log_moment_slope_with_log_volume": 0.06, "hydrostatic_bulk_modulus_GPa": 24.3}, "structure": {"cell": {"a": 9.327, "b": 4.782, "c": 7.022, "beta": 112.01}, "sites": [["Pd", "4a", 0, 0, 0], ["F", "4e", 0, 0.1798, 0.25], ["F", "8f", 0.0941, 0.319, 0.9497], ["F", "8f", 0.1934, 0.1514, 0.6448]], "relaxed_in": "r²SCAN+rVV10", "starting_structure": "a calculated one from the Alexandria database"}, "ground_state": {"method": "r²SCAN+rVV10", "program": "dft", "energy_above_hull_meV_per_atom": 34, "band_gap_eV": 0.18, "magnetic_order": "ferromagnetic"}, "notes_on_the_results": {"notes": ["With 1% less and more volume (steps of 0.01 in ln V), and the shape and atoms relaxed, in the same magnetic order, the pressure changes by +0.26 and −0.23 GPa, which is a bulk modulus of 24.3 GPa. Each 1% of volume changes a by 0.45%, b by 0.46% and c by 0.08%, and the angles too.", "The r²SCAN+rVV10 gap changes by −9 meV when squeezed and by +9 meV when stretched, so dE/d ln V is 0.87 eV and dE/dP is −35.7 meV per GPa.", "The least direct gap changes by −8 meV when squeezed and by +8 meV when stretched, so its dE/d ln V is 0.78 eV and its dE/dP is −31.9 meV per GPa.", "The integral of the spin density's size, which is 0.18 μB per atom, changes by −0.06% when squeezed and by +0.06% when stretched, so d ln m/d ln V is 0.06. The net moment doesn't change.", "A slope of under 1 eV in the volume is within the method's error, so even its sign is unsure."]}, "run_times": {"this_property": ["r²SCAN+rVV10 relaxation in a fixed cell, 7 runs (12 atoms, 288 k-points, spin-polarised): from 14 s (1 step) to 24 s (4 steps) on 16 vCPUs (AMD EPYC), summing to 2.2 min.", "r²SCAN+rVV10 single point with band energies, 3 runs (12 atoms, 288 k-points, spin-polarised): from 19 s (bands at 258 k-points) to 21 s (bands at 257 k-points) on 16 vCPUs (AMD EPYC), summing to 60 s.", "Together these used 51 vCPU-minutes."]}}